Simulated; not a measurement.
{"material": "amorphous La₆₁Zr₃₉ oxide", "nominal_atomic_percent": {"La": 22.63, "O": 62.89, "Zr": 14.47}, "how_its_cells_were_made": "The learned potential PET-MAD-S 1.6 cooled 6 melts of about 97 atoms (starting temperature 3900 to 4500 K) at 87 to 300 K/ps, with its pressure corrected to DFT's, to 45% of their starting temperature, and then to 300 K in a few ps. VASP, in r²SCAN+rVV10 without spin, then relaxed each glass's atoms and volume at 0 K. Springs kept the hot anions from pairing. So fast a quench leaves more disorder than a real glass has, and the composition may really crystallise or unmix.", "cell": "Number 5 of 6. One cell's values scatter about the glass's.", "atoms_in_the_cell": {"La": 22, "O": 61, "Zr": 14}, "structure": {"method": "A learned potential's quench, last relaxed in r²SCAN+rVV10 by our DFT code.", "cubic_cell_side_angstrom": 11.316, "positions_angstrom": {"La": [[11.12, 2.56, 7.55], [10.9, 6.66, 7.97], [7.87, 5.37, 10.02], [10.36, 10.97, 1.12], [7.32, 9.77, 2.84], [1.54, 7.84, 10.92], [2.33, 5.39, 5.91], [6.03, 10.7, 7.42], [5.86, 1.4, 10.6], [3.69, 2.37, 7.81], [4.9, 7.23, 8.37], [1.64, 0.76, 5.27], [2.1, 9.21, 7.1], [0.14, 4.44, 10.81], [7.37, 2.98, 6.82], [7.88, 2.8, 1.99], [4.51, 7.95, 4.58], [3.46, 2.25, 1.64], [7.84, 7.37, 6.43], [10.24, 10.4, 8.08], [10.97, 8.37, 4.45], [2.53, 10.22, 2.28]], "O": [[6.6, 8.48, 0.74], [4.17, 3.11, 10.86], [0.27, 9.0, 1.7], [3.93, 4.78, 8.29], [9.0, 1.41, 8.22], [3.37, 7.39, 6.7], [3.48, 4.16, 3.16], [4.06, 0.5, 6.19], [9.14, 10.0, 4.45], [4.84, 5.72, 5.26], [2.34, 6.7, 3.9], [11.17, 1.02, 3.53], [0.35, 6.25, 1.34], [9.06, 7.98, 2.6], [9.84, 3.69, 9.37], [7.42, 4.45, 3.95], [9.76, 3.56, 2.96], [5.28, 2.92, 5.54], [3.92, 8.07, 10.59], [7.23, 0.86, 5.43], [10.17, 2.39, 0.69], [1.27, 0.97, 1.13], [8.1, 0.3, 11.14], [1.23, 0.3, 8.09], [10.11, 6.47, 10.34], [8.53, 5.82, 1.17], [3.99, 8.4, 2.15], [0.84, 7.27, 6.16], [0.65, 8.56, 8.83], [5.39, 5.82, 10.56], [5.91, 8.51, 6.61], [1.71, 5.79, 9.71], [3.15, 5.97, 0.8], [8.53, 0.67, 2.72], [5.45, 10.37, 4.03], [9.42, 9.08, 11.2], [1.41, 2.73, 9.55], [9.37, 6.26, 4.61], [1.52, 3.66, 1.3], [7.21, 7.58, 9.3], [3.54, 0.7, 9.59], [9.46, 2.74, 5.61], [0.72, 4.25, 3.81], [9.85, 8.37, 6.77], [4.34, 0.01, 0.79], [4.0, 9.53, 8.37], [1.74, 9.77, 4.63], [5.96, 10.46, 9.89], [7.79, 5.27, 7.61], [6.88, 7.75, 4.11], [5.99, 1.76, 8.31], [5.65, 2.33, 2.86], [10.71, 0.31, 6.12], [2.02, 10.15, 10.94], [5.8, 5.9, 2.39], [8.06, 9.94, 8.41], [3.25, 0.9, 3.54], [7.56, 3.07, 10.89], [10.75, 0.42, 10.18], [11.19, 4.71, 6.56], [1.94, 2.82, 6.37]], "Zr": [[7.8, 6.29, 3.05], [10.21, 4.44, 4.77], [3.6, 4.89, 10.27], [1.51, 0.77, 10.06], [0.1, 2.59, 2.31], [5.32, 4.32, 4.0], [9.26, 0.65, 4.71], [7.59, 9.29, 10.28], [5.15, 0.99, 4.52], [2.0, 5.45, 2.45], [9.13, 1.83, 10.17], [5.02, 7.17, 0.93], [9.98, 7.37, 0.93], [4.0, 10.13, 10.38]]}}, "density": {"method": "The volume that VASP's r²SCAN+rVV10 gave after the learned potential's quench.", "known_error": "It was 4% from the measured density (root mean square) in 45 oxide glasses and dense films.", "g_per_cm3": 6.08}, "thermal_conductivity": {"method": "Calculated by the harmonic theory of Allen and Feldman, in r²SCAN+rVV10 without spin, by our plane-wave PAW DFT code. That relaxed the cell's atoms again at its volume, to 0.003 eV/Å, and found its force constants by perturbation theory, at 500 eV and Γ. They were interpolated to 4×4×4 wavevectors, with the long-ranged forces of the Born charges. A mode's diffusivity sums its couplings to the others by the heat flux, and we gave that sum's delta function a Gaussian's standard deviation of 0.94 meV, which is four spacings of the lower half of the modes. The modes have Bose–Einstein statistics, and the structure is frozen at every temperature. Anharmonicity, the long free paths of sound waves, any electrons' heat and a film's interfaces are left out.", "known_error": "It usually reads low, and it failed its check on films. For about 55 bulk oxide glasses at room temperature, it gave a median 0.8 of the measured value, and 0.65 to 1.1 for eight in ten. About a quarter of those were measured as diffusivities, which we multiplied by our own heat capacities. For 19 oxide and nitride films the median was 0.8 too, but that range was 0.5 to 1.6, and it predicted the changes between one laboratory's films no better than assuming none. In–Zn and In–Ga–Zn oxides read 0.45 to 0.75, and no oxide of Hf or Zr could be checked. Other temperatures are nearly unchecked, and the cold values can be much lower still, as Si₃N₄'s was at 100 K.", "at_300_k_w_per_m_k": 0.828, "along_x_y_and_z_at_300_k_w_per_m_k": [0.871, 0.835, 0.777], "by_temperature_w_per_m_k": {"100 K": 0.46, "150 K": 0.615, "200 K": 0.717, "250 K": 0.783, "300 K": 0.828, "400 K": 0.88, "500 K": 0.907, "600 K": 0.923}}, "dielectric_response": {"method": "Perturbation theory in r²SCAN+rVV10 by our DFT code, on a shifted 2×2×2 mesh, with the ions' part from the harmonic modes at Γ. One soft mode can dominate that part in a cell.", "known_error": "These weren't themselves checked against measurements. In 356 oxide cells both constants were a median 2% above those of a method in VASP, whose static constant erred by about 25% against measured oxides. That one was 1.6 to 1.8 times too high for five of nine films with much La or Zr, and only 0.4 to 0.6 of the four highest measured constants, those of Nb₂O₅, SrTa₂O₆, LaLuO₃ and a bismuth borate.", "electronic_dielectric_constant": 4.48, "static_dielectric_constant": 26.9, "mean_born_charges_e": {"La": 4.18, "O": -2.65, "Zr": 4.99}}, "notes_on_the_results": {"remarks": ["3 of the 6 melts showed Bragg peaks at first, and ended amorphous only when cooled again, faster."]}, "run_times": ["r²SCAN+rVV10 relaxation, perturbation theory with a field and Allen–Feldman sums in our DFT code (97 atoms): 646 s on 16 vCPUs (AMD EPYC)."]}